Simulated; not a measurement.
{"formula": "Pb6CdTeO10", "space_group": "C222_1", "property": "refractive index and optical absorption", "method": {"name": "r²SCAN by independent particles, moved to HSE06's gap, without excitons, local fields, phonons or spin–orbit coupling", "program": "dft", "known_error": "In our tests on 54 crystals with direct gaps over 1.2 eV, it missed the refractive index measured below the gap by 3% on average, while Abbe numbers were about a quarter too high, and absorption near the edge was often only half the measured."}, "notes": ["If p, d or f levels of Pb and Te form a band edge, spin–orbit coupling mixes them, which can brighten a weak or forbidden transition, though not one that parity forbids, and can shrink the spread between polarisations.", "The onsets share the error of HSE06's gap. In our tests on 150 semiconductors to which it gave 1 to 4 eV, HSE06 missed the measured gap by 0.3 eV on average, and was up to about 1 eV too narrow in ionic ones.", "The remaining notes are on the crystal's structure and ground state.", "The gap in r²SCAN is typically 20 to 30% too narrow, by our tests.", "With spin–orbit coupling a gap in r²SCAN is usually too narrow, so it needn't be nearer the real one than the gap without."], "caution": "Some of these results are doubtful; see the notes after them.", "values": {"refractive_index_at_long_wavelengths": 2.32, "electronic_permittivity": 5.36, "refractive_index_at_589_nm": 2.43, "refractive_index_at_589_nm_by_polarisation": {"along a": 2.41, "along b": 2.44, "along c": 2.45}, "birefringence_at_long_wavelengths": 0.029, "birefringence_at_589_nm": 0.042, "abbe_number": 14, "onset_of_direct_absorption_at_1_per_μm_eV": 3.36, "onset_above_band_gap_eV": 0.3, "onset_of_direct_absorption_at_10_per_μm_eV": 3.85, "direct_absorption_at_589_nm_per_μm": 0, "efficiency_of_an_ideal_solar_cell_0.5_μm_thick_by_direct_absorption_percent": 1.7}, "structure": {"cell": {"a": 9.233, "b": 11.643, "c": 11.396}, "sites": [["Pb", "4a", 0.1979, 0, 0], ["Pb", "4b", 0, 0.4932, 0.25], ["Pb", "8c", 0.002, 0.2794, 0.9839], ["Pb", "8c", 0.2112, 0.214, 0.2617], ["Cd", "4b", 0, 0.9234, 0.25], ["Te", "4a", 0.8247, 0, 0], ["O", "8c", 0.0186, 0.0603, 0.3985], ["O", "8c", 0.125, 0.3779, 0.6538], ["O", "8c", 0.1459, 0.1728, 0.8712], ["O", "8c", 0.1692, 0.1396, 0.5925], ["O", "8c", 0.184, 0.431, 0.8952]], "relaxed_in": "r²SCAN", "starting_structure": "a calculated one from the Materials Project"}, "ground_state": {"method": "r²SCAN", "program": "dft", "energy_above_hull_meV_per_atom": 1, "magnetic_order": "none"}, "notes_on_the_results": {"notes": ["Every transition is moved up by 0.56 eV, which makes the least direct gap 3.24 eV, as in HSE06. The band gap in HSE06 is 3.06 eV, and without phonons nothing is absorbed between the two.", "The transition across r²SCAN's least direct gap, at Γ, is weak: its Kane energy 2|p|²/m is 0.07 eV, as a mean over polarisations (0.00 along a, 0.20 along b and 0.00 along c). The first transition at that point whose mean Kane energy is 1 eV or more lies 0.07 eV higher.", "Some polarisation reaches 1 per μm at 3.32 eV, and at 3.70 eV all of them do, a spread of 0.38 eV. By axis, it is first reached at 3.70 eV along a, 3.66 eV along b and 3.32 eV along c.", "Up to 10 eV, the mean ε₂, smoothed by 0.1 eV, has a peak of 7.0 at 5.3 eV.", "Sunlight (AM1.5G) offers 1.5 mA/cm² above the band gap of 3.06 eV, of which a film 500 nm thick on a mirror, with no reflection at its front, absorbs 0.7 by direct transitions. With only the radiative loss of a perfect absorber with that gap, a film's efficiency would be 1.7%.", "Spin–orbit coupling, which is left out, narrows the least direct gap by 0.12 eV, and may move the onsets by as much.", "The remaining notes are on the crystal's structure and ground state.", "The ground state's band edges weren't searched for again with spin–orbit coupling, so its gap with that may be too wide."]}, "run_times": {"this_property": ["HSE06 single point with band energies (36 atoms, 18 k-points, bands at 7 k-points): 64 s on 32 vCPUs (AMD EPYC).", "r²SCAN single point with independent-particle optics (36 atoms, 32 k-points, 303 bands, k·p interpolation between the k-points): 5.0 min on 4 vCPUs (Intel Xeon).", "r²SCAN single point with independent-particle optics (36 atoms, 32 k-points, 1 k-point for the optics, 61 empty bands): 43 s on 16 vCPUs (AMD EPYC).", "Together these used 66 vCPU-minutes."]}}